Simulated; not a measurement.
{"step": "CH3CH2I* → C2H5* + I*", "covered_by": "(Cp)*, 3 in the cell, or 1.9 a nm²", "abbreviations": {"Cp": "cyclopentadienyl, C5H5"}, "face": "Rh(111)", "about": "Part of a network of reactions for the thermal atomic layer deposition of Rh on itself. The slab was cut from the crystal at rev-vdW-DF2's lattice (a = 3.811 Å), and is 6.6 Å thick, with its lowest 50% of atoms held. In rev-vdW-DF2's tests of this slab with Cl, CO and an adatom, a finer k-mesh than the energies' moved an energy of adsorption by up to 0.01 eV (0.6%), a wider cell (where the site was the same) by 0.04 eV (2.1%), and more held layers by 0.06 eV (3.0%), where the percentages are of those energies' mean size. The clean slab has no moment in rev-vdW-DF2, but r²SCAN+rVV10 has a magnetic state that is 3 meV an atom lower, which isn't used.", "method": "Plane-wave PAW DFT in our DFT code. rev-vdW-DF2 made the structures and vibrations, from starts that learned potentials proposed, and r²SCAN+rVV10, optB88-vdW and RPBE are single points on those structures. optB88-vdW is close kin to rev-vdW-DF2, so their agreement shows little. RPBE has no dispersion, so it binds large fragments too weakly, to the slab and to each other. A star marks what is adsorbed. Energies are electronic, with no zero-point energy unless they say so. PET-MAD ran with D3 dispersion. The slab is Rh100, with its lowest 50 atoms held, in a cell of 1.57 nm² by 25 Å, with a dipole correction. Its k-mesh is 2×2 shifted for structures and 3×3 for energies, which are extrapolated from a Gaussian smearing of 0.2 eV. Each energy had a search for lower electronic states. rev-vdW-DF2's also tested for a magnet, and the other methods have spin only where it found one. In a bond or a structure the slab's atoms are marked (s) and the layer's (l), and z is from the slab's highest atom under the layer alone. Atoms count as bonded within 1.22 times the sum of their covalent radii plus 0.1 Å, and hollows of different stacking aren't told apart. Wavenumbers are with the slab held still, so by the reduced mass the stretch of a bond to one of its atoms is too low, by up to about half where that atom is much the lighter. The layer is held still too, so the stretch of a heavy atom's bond to one of its light atoms can be several times too low. The layer's copies are spectators, and whatever the equation names is added to them. Every structure has that same count, which stay whole on the slab but are arranged anew, and its energy is taken against the layer alone, as its own search arranged it, which needn't be the lowest way. What is added can squeeze the spectators into the rest of a small cell, which can cost more than on a wide face at this coverage. Only a metal atom that is added, bare or in a complex, may bond to spectators, and not if one of its ligands is their like. Any other bond to one counts as another species, and so as another step. Whether such a layer would form, or last at a process's temperature, isn't tested here. Each reactant and product is at its lowest found, in a cell of its own with the whole layer.", "the_layer_alone_in_rev-vdW-DF2": {"copies_by_their_bonds": {"C to 1 Rh (×5)": 3}}, "search": "The learned potential PET-MAD began 18 scans and 40 guesses with the bonds half made, tried tops in 112 further arrangements of the spectators, and refined the lowest. DFT tried 3 of its lowest paths, and a lower one may exist. Moves between sites, of the spectators too, are taken to be faster than the step.", "known_errors": ["Against 15 barriers of small molecules on Ru, Rh, Ir and NiAl, derived from measurements (three are those of functionals that match molecular beams, one of them RPBE), the mean absolute error was 0.41 eV (46% of the mean size) in rev-vdW-DF2, 0.50 (55%) in r²SCAN+rVV10, 0.35 (39%) in optB88-vdW and 0.16 (18%) in RPBE. On average rev-vdW-DF2 put the 7 from the gas 0.56 eV (77%) too low, the 5 splittings on the surface 0.29 eV (31%) too low and the 3 recombinations 0.28 eV (22%) too high. In rev-vdW-DF2, 29 differences between them of over 0.2 eV (0.87 on average) were 58% off, and 86% had the right sign. So rev-vdW-DF2 missed our pass mark (0.2 eV and 25%, with differences under 50% off and 85% right in sign). RPBE met it. Trends between faces are barely tested. No measured case had a halogen, a precursor or a large ligand, or was on Mo or a silicide.", "That check is of clean faces. Among spectators only two values were checked, water's binding among O on Ru and CO's barrier to burning among O on Rh (with 0.44 of a layer, against the measured 0.5), and the mean absolute error was 0.18 eV (20% of the mean size) in rev-vdW-DF2, 0.33 (37%) in r²SCAN+rVV10, 0.18 (21%) in optB88-vdW and 0.27 (30%) in RPBE. These are too few for a pass.", "A lower arrangement may exist. A fragment that is no step's reactant has seldom had such a start.", "Of 161 random states and tops on covered faces, a search twice as long from another seed found one lower by over 0.1 eV for 29 (18%), by 1.12 eV at most, and only a higher one for 25. It found one for 1 of the 2 that had none.", "In 14 random cases with no spin in the narrower cells, VASP's r²SCAN+rVV10 gave the saddles' heights over their two ends within 0.008 eV of this program's on average (1.0% of their mean size), and 0.04 eV at worst."], "outcome": "The top is a saddle that was converged on DFT's forces, with a negative curvature along its mode. DFT relaxations from its two sides gave the structures before and after it. Those could stop at 0.05 eV/Å, so either may be a shelf and no true minimum.", "top_above_the_reactants_eV": {"covered": {"rev-vdW-DF2": 0.37, "r²SCAN+rVV10": 0.38, "optB88-vdW": 0.37, "RPBE": 0.53, "range": "0.16 eV, 39% of their mean size (0.01 eV without RPBE)"}, "clean": {"rev-vdW-DF2": 0.39, "r²SCAN+rVV10": 0.39, "optB88-vdW": 0.4, "RPBE": 0.54}}, "top_above_the_free_molecule_eV": {"covered": {"rev-vdW-DF2": -0.76, "r²SCAN+rVV10": -0.97, "optB88-vdW": -0.78, "RPBE": 0.66, "range": "1.63 eV, 206% of their mean size (0.21 eV without RPBE)", "signs": "differ, but only by RPBE's"}, "clean": {"rev-vdW-DF2": -0.95, "r²SCAN+rVV10": -1.18, "optB88-vdW": -0.92, "RPBE": 0.22}}, "top_above_the_products_eV": {"covered": {"rev-vdW-DF2": 1.69, "r²SCAN+rVV10": 1.87, "optB88-vdW": 1.72, "RPBE": 1.81, "range": "0.18 eV, 10% of their mean size (0.18 eV without RPBE)"}, "clean": {"rev-vdW-DF2": 1.6, "r²SCAN+rVV10": 1.79, "optB88-vdW": 1.61, "RPBE": 1.55}}, "reaction_energy_eV": {"covered": {"rev-vdW-DF2": -1.32, "r²SCAN+rVV10": -1.49, "optB88-vdW": -1.35, "RPBE": -1.28, "range": "0.21 eV, 15% of their mean size (0.17 eV without RPBE)", "signs": "agree"}, "clean": {"rev-vdW-DF2": -1.21, "r²SCAN+rVV10": -1.4, "optB88-vdW": -1.21, "RPBE": -1.01}}, "rise_of_the_top_from_the_clean_face_eV": {"rev-vdW-DF2": 0.19, "r²SCAN+rVV10": 0.21, "optB88-vdW": 0.14, "RPBE": 0.44, "range": "0.30 eV, 122% of their mean size (0.07 eV without RPBE)", "signs": "agree"}, "rates": {"about": "By transition-state theory, at kT/h over the highest in free energy of the top and the two sides, with no tunnelling, diffusion or count of equivalent paths. Where two fragments meet, a constant is per site, and is to be multiplied by both coverages. The adsorbate's atoms vibrate harmonically on a rigid slab, with imaginary modes and those under 50 cm⁻¹ raised to that, which understates the entropy of what is loosely bound. They leave out the layer's own vibrations and the entropy of its arrangements.", "°C": [200, 300, 400], "forward": {"rev-vdW-DF2_zero_point_change_to_the_top_eV": -0.09, "rev-vdW-DF2_prefactor_over_the_top_at_300_°C_per_s": "6.3e+12", "log10_rate_constant_per_s": {"rev-vdW-DF2": [9.7, 10.3, 10.7], "r²SCAN+rVV10": [9.6, 10.2, 10.6], "optB88-vdW": [9.7, 10.3, 10.7], "RPBE": [8.0, 8.9, 9.5], "range": [1.7, 1.4, 1.2], "range_without_RPBE": [0.1, 0.1, 0.1]}}, "backward": {"rev-vdW-DF2_zero_point_change_to_the_top_eV": -0.06, "rev-vdW-DF2_prefactor_over_the_top_at_300_°C_per_s": "5.5e+12", "log10_rate_constant_per_s": {"rev-vdW-DF2": [-4.7, -1.6, 0.6], "r²SCAN+rVV10": [-6.6, -3.2, -0.8], "optB88-vdW": [-5.1, -1.9, 0.3], "RPBE": [-6.0, -2.7, -0.3], "range": [1.9, 1.6, 1.4], "range_without_RPBE": [1.9, 1.6, 1.4]}}, "from_the_gas": {"about": "Of an ideal gas that is trapped at every collision, and then either leaves or takes this step, on 15 sites a nm². It assumes a free way to where the path begins, which may be a ready hole in the layer, so the real chance may be orders of magnitude lower.", "collisions_per_site_and_s_at_10_Pa": [6500.0, 5900.0, 5400.0], "log10_chance_per_collision_if_the_way_in_is_free": {"rev-vdW-DF2": [0.0, 0.0, 0.0], "r²SCAN+rVV10": [0.0, 0.0, 0.0], "optB88-vdW": [0.0, 0.0, 0.0], "RPBE": [-10.1, -8.8, -7.8], "range": [10.1, 8.8, 7.8], "range_without_RPBE": [0.0, 0.0, 0.0]}}}, "in_rev-vdW-DF2": {"apart": {"CH3CH2I*": "I to 3 Rh", "C2H5*": "C to 1 Rh", "I*": "I to 3 Rh"}, "along_the_path": {"before": {"eV_against_the_top_on_the_structures_mesh": -0.38, "parting_C5–I8_Å": 2.28, "bonded": "I to 3 Rh"}, "top": {"eV_against_the_top_on_the_structures_mesh": 0.0, "parting_C5–I8_Å": 2.84, "bonded": "I to 3 Rh"}, "after": {"eV_against_the_top_on_the_structures_mesh": -1.45, "parting_C5–I8_Å": 3.62, "bonded": "C to 1 Rh; I to 3 Rh"}}, "at_the_top": {"bonds_to_the_slab_Å": {"I8–Rh(s)": [2.61, 2.64, 2.86]}, "own_bonds_Å": {"C1–H2": 1.12, "C1–H3": 1.1, "C1–H4": 1.11, "C1–C5": 1.48, "C5–H6": 1.1, "C5–H7": 1.09}, "bader_charge_e": -0.03, "bader_charges_e": {"C1": 0.02, "H2": 0.02, "H3": -0.0, "H4": 0.01, "C5": -0.13, "H6": 0.04, "H7": 0.03, "I8": -0.0}, "work_function_eV": {"the_layer_alone": 4.02, "with_it": 3.87}, "wavenumbers_cm-1": "288i 48 61 78 89 111 134 195 206 442 751 776 946 1043 1147 1324 1381 1391 1405 2701 2866 2917 2985 3090", "to_the_nearest_spectators_Å": ["H2–H(l) 2.87", "I8–H(l) 3.18", "I8–H(l) 3.26"], "structure_Å": "C1 0.00 0.00 3.15; H2 -0.44 0.47 2.23; H3 -0.80 -0.12 3.89; H4 0.72 0.75 3.54; C5 0.68 -1.27 2.82; H6 1.53 -1.24 2.12; H7 0.77 -2.05 3.58; I8 -1.54 -2.85 2.03; Rh(s) -3.19 -3.75 -0.13; Rh(s) -0.46 -3.79 -0.16; Rh(s) -1.85 -1.39 -0.16; H(l) -1.53 3.11 2.52; H(l) -4.70 -2.76 2.44; H(l) -3.41 -5.49 2.45"}}, "notes": ["Some of the clean face's values are from a cell of another width.", "In RPBE the reactant lies above the free molecule at this structure, so barriers and rates from that state mean little there."], "doubts": ["The barrier to getting through the layer from the gas has no estimate here, and may be what limits this step."], "run_times": ["a search for a fragment's layers with the learned potential PET-MAD (160 atoms): 1,438 s on 16 vCPUs (AMD EPYC).", "anneals by molecular dynamics, and relaxations with a learned potential, and not DFT (130 atoms): 100 s on one shared H100.", "relaxations with a learned potential, and not DFT (130 atoms): 1 s on one shared H100.", "rev-vdW-DF2 relaxation of a slab in our DFT code, 4 runs (130 atoms): 118 to 147 s each on 16 vCPUs (AMD EPYC).", "rev-vdW-DF2 single point on a slab in our DFT code, with a search for lower electronic states, 3 runs (130 to 138 atoms): 117 to 2,559 s each on 16 vCPUs (AMD EPYC, Intel Xeon).", "a search for a fragment's poses with the learned potential PET-MAD (108 atoms): 525 s on 16 vCPUs (Intel Xeon).", "a search for a step's saddles with the learned potential PET-MAD, 2 runs (108 to 138 atoms): 1,770 to 2,785 s each on 16 vCPUs (AMD EPYC, Intel Xeon).", "a search for a fragment's poses among spectators with the learned potential PET-MAD (138 atoms): 667 s on 16 vCPUs (AMD EPYC).", "rev-vdW-DF2 search for a saddle and its ends in our DFT code, with the learned potential PET-MAD choosing the steps (138 atoms): 6,718 s on 16 vCPUs (Intel Xeon).", "r²SCAN+rVV10 single point on a slab in our DFT code, with a search for lower electronic states, 2 runs (130 to 138 atoms): 287 to 578 s each on 16 vCPUs (AMD EPYC, Intel Xeon).", "optB88-vdW single point on a slab in our DFT code, with a search for lower electronic states, 2 runs (130 to 138 atoms): 89 to 121 s each on 16 vCPUs (AMD EPYC).", "RPBE single point on a slab in our DFT code, with a search for lower electronic states, 2 runs (130 to 138 atoms): 79 to 102 s each on 16 vCPUs (AMD EPYC, Intel Xeon).", "rev-vdW-DF2 force constants of an adsorbate by finite differences in our DFT code, 2 runs (138 atoms): 883 to 2,579 s each on 16 vCPUs (AMD EPYC, Intel Xeon)."]}